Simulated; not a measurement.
{"formula": "Rb2KPb2F7", "space_group": "C2/m", "property": "refractive index and optical absorption", "method": {"name": "r²SCAN with spin–orbit coupling, by independent particles, with the shift that would give HSE06's gap without the coupling, and without excitons, local fields or phonons", "program": "dft", "known_error": "In our tests it missed 15 measured gaps of compounds of Tl, Pb or Bi by 0.4 eV on average, mostly too low, and eight refractive indices were 4% too high."}, "notes": ["Each transition is smeared by 0.1 eV, which limits how well an onset is placed.", "In our tests on five halides of Tl or Pb, HSE06's gap with the coupling was 0.4 to 1.0 eV narrower than the measured one.", "The remaining notes are on the crystal's structure and ground state.", "Without spin–orbit coupling, the gap in r²SCAN of a halide of Tl or Pb is typically about 10% too narrow.", "With spin–orbit coupling a gap in r²SCAN is usually too narrow, so it needn't be nearer the real one than the gap without."], "values": {"refractive_index_at_long_wavelengths": 1.6, "electronic_permittivity": 2.57, "refractive_index_at_589_nm": 1.63, "refractive_index_at_589_nm_by_polarisation": {"at 5° from a": 1.63, "along b": 1.63, "nearly perpendicular to the ab plane": 1.64}, "birefringence_at_long_wavelengths": 0.014, "birefringence_at_589_nm": 0.016, "abbe_number": 29, "onset_of_direct_absorption_at_1_per_μm_eV": 4.79, "onset_above_band_gap_eV": 0.17, "onset_of_direct_absorption_at_10_per_μm_eV": 4.87, "direct_absorption_at_589_nm_per_μm": 0, "efficiency_of_an_ideal_solar_cell_0.5_μm_thick_by_direct_absorption_percent": 0.0}, "structure": {"cell": {"a": 5.862, "b": 7.266, "c": 12.355, "beta": 102.22}, "sites": [["Rb", "4i", 0.1886, 0, 0.3769], ["K", "2a", 0, 0, 0], ["Pb", "4i", 0.404, 0, 0.8028], ["F", "2b", 0, 0.5, 0], ["F", "4i", 0.2814, 0, 0.6007], ["F", "8j", 0.0918, 0.1857, 0.8146]], "relaxed_in": "r²SCAN", "starting_structure": "a calculated one from the Alexandria database"}, "ground_state": {"method": "r²SCAN", "program": "dft", "energy_above_hull_meV_per_atom": 68, "magnetic_order": "none"}, "notes_on_the_results": {"notes": ["Every transition is moved up by 0.78 eV, which without the coupling would make the least direct gap 5.69 eV, as in HSE06. The coupling narrows r²SCAN's least direct gap by 0.91 eV, to 4.01 eV, which the shift makes 4.79 eV. It narrows r²SCAN's band gap by 0.27 eV, and the same change turns the 4.89 eV in HSE06 into 4.62 eV.", "Up to 12 eV, the mean ε₂, smoothed by 0.1 eV, has peaks of 2.3 at 6.1 eV, 2.1 at 6.6 eV, 2.1 at 7.7 eV and 1.6 at 9.1 eV.", "Without the coupling, by the same functional and shift, absorption would reach 1 per μm at 5.69 eV, which is 0.80 eV above its band gap of 4.89 eV; the index at 589 nm would be 1.61; the Abbe number would be 34.0; a film's efficiency would be 0.0%."]}, "run_times": {"this_property": ["r²SCAN single point (12 atoms, 48 k-points): 10 s on 4 vCPUs (Intel Xeon).", "HSE06 single point with band energies (12 atoms, 30 k-points, bands at 7 k-points): 19 s on 16 vCPUs (Intel Xeon).", "r²SCAN+SOC single point with band energies (12 atoms, 48 k-points, with a search for the band edges over many further k-points): 8 s on 16 vCPUs (AMD EPYC).", "r²SCAN+SOC single point with independent-particle optics (12 atoms, 60 k-points, 1,620-point k-mesh for the optics, 202 bands): 10 min on 16 vCPUs (Intel Xeon).", "r²SCAN single point with independent-particle optics (12 atoms, 60 k-points, 1,620-point k-mesh for the optics, 101 bands): 53 s on 16 vCPUs (Intel Xeon).", "r²SCAN single point with independent-particle optics (12 atoms, 75 k-points, 101 bands, k·p interpolation between the k-points): 56 s on 4 vCPUs (Intel Xeon).", "Together these used 3.1 vCPU-hours."]}}